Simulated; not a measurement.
{"formula": "Y2MgMnO6", "space_group": "C2/m", "property": "magnetic ordering temperature, exchange couplings and magnons", "method": {"name": "r²SCAN+U (U = 1.7 eV on Mn) fit to collinear orders' energies, with a classical Monte Carlo", "program": "The DFT code and UppASD 6.0.2", "known_error": "On oxides and fluorides with a U it was mostly too low, and came within a quarter of the measured ordering temperature for 7 of 9 in our first test but only 1 of 11 in a second, where it gave 0.1 to 2 times the measured one, and it was far too high for a ferromagnetic iodide."}, "notes": ["These values belong to the calculated collinear order, which may well not be the real one, and another order would have others.", "The couplings are from the energies of collinear orders, with the relaxed crystal held. 20 runs were made, in cells of up to 40 atoms. The k-meshes have 24 to 60 points.", "The model leaves out anisotropy, which can hold a collinear order against a small gain.", "The Curie–Weiss temperature is much rougher than an ordering temperature, and can have the wrong sign where couplings compete.", "A coupling's neighbours are the number of such pairs that an atom of its first site has, on average.", "With the same couplings, quantum spins S would have mean-field and Curie–Weiss temperatures (S + 1)/S times as large as these classical ones.", "With a U the couplings and magnons may still be too strong. Classical spins order too low, which can hide that in the temperature.", "The remaining notes are on the crystal's structure and ground state.", "In our tests on oxides, the gap in r²SCAN with a U missed measured ones by 0.5 eV on average, and was about as often too wide as too narrow.", "r²SCAN+U can choose the wrong magnetic order, or give one to a crystal that really has none."], "caution": "Some of these results are doubtful; see the notes after them.", "structure": {"cell": {"a": 9.269, "b": 5.312, "c": 5.358, "beta": 124.35}, "sites": [["Y", "4i", 0.2486, 0, 0.7279], ["Mg", "2a", 0, 0, 0], ["Mn", "2d", 0, 0.5, 0.5], ["O", "4i", 0.2624, 0, 0.1562], ["O", "8j", 0.0608, 0.2553, 0.3206]], "relaxed_in": "r²SCAN+U (U = 1.7 eV on Mn)", "starting_structure": "a calculated one from the Alexandria database"}, "values": {"neel_temperature_K": null, "mean_field_temperature_K": null, "curie_weiss_temperature_K": -6.8, "model_keeps_the_order": false, "magnon_bandwidth_meV": null, "mean_spins_with_what_they_induce_μB": {"Mn": 3.0}, "chief_couplings": [{"pair": "Mn–Mn", "distance_Å": 5.31, "neighbours": 2, "spins": "opposed", "J_meV": -1.4}, {"pair": "Mn–Mn", "distance_Å": 5.34, "neighbours": 4, "spins": "half opposed", "J_meV": 0.43}, {"pair": "Mn–Mn", "distance_Å": 5.36, "neighbours": 2, "spins": "opposed", "J_meV": -0.22}, {"pair": "Mn–Mn", "distance_Å": 5.41, "neighbours": 4, "spins": "half opposed", "J_meV": -0.08}, {"pair": "Mn–Mn", "distance_Å": 7.54, "neighbours": 4, "spins": "parallel", "J_meV": 0.01}, {"pair": "Mn–Mn", "distance_Å": 7.65, "neighbours": 2, "spins": "parallel", "J_meV": 0.03}]}, "ground_state": {"method": "r²SCAN+U", "program": "dft", "energy_above_hull_meV_per_atom": 49, "magnetic_order": "antiferromagnetic"}, "notes_on_the_results": {"notes": ["They are fitted to E = −Σ J e·e over pairs of unit vectors, so a positive J favours parallel spins. There are 7 couplings, out to 9.2 Å, which take in those of longer bonds. Of the couplings, 1 is too small to tell from none, and taken as none. The fit misses the energies by 0.01 meV per spin, where those energies span 3.9 meV per spin.", "All of one atom's couplings add up to: Mn +3.36 meV. In such a sum each counts as positive where it favours this order. In the model, parallel spins lie 2.6 meV per spin above this order, with the structure held.", "Cooled in UppASD, the model ends in a spiral or canted state, 0.03 meV per spin below this order. That gain is 1.7% of the cooled state's energy. In that state the Mn–Mn pairs at 5.34 Å that are opposed in this order have a mean cosine of +0.16, and the Mn–Mn pairs at 5.34 Å that are parallel in this order have a mean cosine of +0.17.", "In a classical Monte Carlo (UppASD) the cooled state orders at 5.1 K, against 13 K in mean field. Since that state isn't the collinear order that was calculated, neither of its temperatures is given as a value. In one direction the order has next to no stiffness, so the Monte Carlo's figure depends much on the shape of the sample that was simulated, and isn't given as a value.", "The remaining notes are on the crystal's structure and ground state.", "The crystal lies 49 meV per atom above another structure of this formula, one from Alexandria in space group P2_1/c."]}, "run_times": {"this_property": ["r²SCAN+U single point, 14 runs (spin-polarised): from 8 s (20 atoms, 48 k-points) to 25 s (40 atoms, 24 k-points) on 16 vCPUs (AMD EPYC), summing to 3.5 min.", "r²SCAN+U single point, 6 runs (20 atoms, spin-polarised): from 11 s (36 k-points) to 29 s (60 k-points) on 4 vCPUs (AMD EPYC), summing to 2.0 min.", "UppASD, classical Heisenberg Monte Carlo temperature scan with the model's ground state (2 spins and 18 couplings per cell, supercells of some thousands of spins): 44 s on 16 vCPUs (AMD EPYC).", "Together these used 75 vCPU-minutes."]}}